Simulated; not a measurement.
{"formula": "Na2Ga2GeO6", "space_group": "C2/m", "property": "point defect", "of": {"defect": "Si on Ga's site"}, "method": {"name": "DD-RSH-CAM supercell at one k-point, with the atoms held where r²SCAN left them after a search in PBEsol, and corrected for its size", "program": "VASP 6.6.1, with our DFT code for the band gap and the permittivities, and pydefect 0.10.1 for the correction", "known_error": "Seventeen donors' levels were 0.19 eV from measured ones on average, but the six deeper than 0.1 eV were 0.4 off and the worst 1.7."}, "notes": ["Charges from +1 to −1 were calculated, in a supercell of 88 atoms whose images lie 10.1 Å apart. There, at one mean-value k-point, away from Γ, VASP relaxed eleven defect structures with PBEsol, and then, with r²SCAN, the best at each charge that the defect held. A relaxation stops, often at its first step in the second functional, once it is predicted to gain under 4 meV more in the first or 8 meV in the second, and that gain is counted. One that runs out of steps may have up to 50 meV left. The size correction (after Kumagai and Oba) uses a static permittivity of 5.2 to 11.1 by axis.", "Only the nearest neighbours are listed, so longer bonds may be left out.", "In our tests on nine oxides of Zn, Cd or main-group metals, DD-RSH-CAM's gap was always wider than the measured one, by 0.7 eV on average. So this gap may be too wide, and levels may lie nearer one edge or both than is given.", "The remaining notes are on the crystal's structure and ground state.", "The gap in r²SCAN is typically 20 to 30% too narrow, by our tests."], "caution": "Some of these results are doubtful; see the notes after them.", "structure": {"cell": {"a": 5.074, "b": 8.725, "c": 5.719, "beta": 107.57}, "sites": [["Na", "4g", 0, 0.1696, 0], ["Ga", "4h", 0, 0.3344, 0.5], ["Ge", "2c", 0, 0, 0.5], ["O", "4i", 0.254, 0, 0.3145], ["O", "8j", 0.222, 0.1626, 0.6887]], "relaxed_in": "r²SCAN", "starting_structure": "a calculated one from the Alexandria database"}, "values": {"host_band_gap_eV": 7.18, "stable_charges": null, "transition_levels": [{"charges": "+1/-1", "above_valence_band_eV": null, "below_conduction_band_eV": null}]}, "ground_state": {"method": "r²SCAN", "program": "our DFT code", "energy_above_hull_meV_per_atom": 12, "magnetic_order": "none"}, "notes_on_the_results": {"notes": ["VASP then ran DD-RSH-CAM on three of the defect's structures and on the perfect cell, with the atoms held. Those are the states that were stable in r²SCAN or might become so, and the hybrid hasn't tested any other charge. The valence-band top is the perfect cell's highest level, moved by r²SCAN's step from its k-point to the true top, and the gap of 7.2 eV is DD-RSH-CAM's by our DFT code. DD-RSH-CAM's share of exact exchange falls from 100% at short range to 32% at long range, which is the inverse of the crystal's electronic permittivity, and is half way between at 0.3 Å.", "As the Fermi level rises through the gap, the defect's charge seems to go from +1 to −1. (+1/−1) isn't settled: at a charge of 0, the study in r²SCAN, with self-interaction taken out, traps its electron, and the hybrid binds it less than that study does, and by under 0.6 eV if at all, on a structure from that study. Whatever that state's energy, the charges +1 and −1 cross 6.99 eV above the valence-band top and 0.19 eV below the conduction-band bottom, so the donor level is at least that deep. The charge of −1 may not be stable at all, since the state at a charge of 0 may lie lower.", "Counting from the valence-band top, the study from r²SCAN's energies, in HSE06's gap of 5.2 eV, has (+1/0) at 4.81 eV. That puts (+1/0) 0.34 eV below HSE06's conduction-band bottom. That study's energy at a charge of 0 isn't plain r²SCAN's, whose self-interaction tends to spread a carrier. The trapped electron's energy is taken from its orbital, as calculated in the same structure without that carrier. Not all of that study's levels are settled.", "At a charge of +1, it has 6 O at 1.81 to 1.85 Å, where Ga had 6 O at 1.99 to 2.02 Å. At a charge of −1, it has 6 O at 1.74 to 1.89 Å, where Ga had 6 O at 1.99 to 2.02 Å.", "At a charge of −1, DD-RSH-CAM leaves a force of 0.8 eV/Å, net of any in the perfect cell, on an atom, so that state might gain up to some tenths of an eV by relaxing. With self-interaction taken out, the study in r²SCAN traps an electron 0.34 eV from the conduction-band bottom, at a charge of 0. Methods can differ by half an eV or more on such a carrier, even on one structure.", "At a charge of −1 the extra electrons spread widely from each of the search's usual starting structures that settled in PBEsol, whose conduction band lies too low. So four distorted starting structures were relaxed again at a k-point where that band lies 1.20 eV higher. The lowest structure that kept those electrons localised was relaxed in r²SCAN at the usual k-point, and kept them there too.", "These further numbers aren't settled. A state at a charge of 0 isn't counted, since a carrier is bound less than in r²SCAN with its self-interaction taken out. If it is counted, then by DD-RSH-CAM's own states, at +1, 0 and −1, (+1/0) lies 0.17 eV inside the conduction band.", "No starting structure put a second electron into the first one's distortion, so a state with two may lie lower than any here, which would deepen its level or add one."]}, "run_times": {"this_property": ["Our DFT code, r²SCAN DFPT permittivity and Born charges with their ground state (11 atoms, 84 k-points, further k-points of its own for the field's response): 13 s on 16 vCPUs (AMD EPYC).", "Our DFT code, RPA@r²SCAN dielectric matrix at one q-point with its ground state (11 atoms, 5 k-points, 1,083 empty bands, 150 eV screening cutoff): 15 s on 16 vCPUs (AMD EPYC).", "Our DFT code, DD-RSH-CAM single point (11 atoms, 45 k-points): 24 s on 16 vCPUs (AMD EPYC).", "Our DFT code, DD-RSH-CAM's screened stand-in single point with band energies (11 atoms, 45 k-points, bands at 3 k-points): 40 s on 16 vCPUs (AMD EPYC).", "Our DFT code, r²SCAN single point (11 atoms, 84 k-points): 10 s on 4 vCPUs (Intel Xeon).", "Our DFT code, HSE06 single point with band energies (11 atoms, 45 k-points, bands at 3 k-points): 18 s on 16 vCPUs (AMD EPYC).", "Our DFT code, r²SCAN single point with band energies (11 atoms, 180 k-points, bands at 4 k-points): 20 s on 4 vCPUs (Intel Xeon).", "Our DFT code, r²SCAN DFPT Γ-point phonons, permittivity and Born charges with their ground state (11 atoms, 84 k-points, further k-points of its own for the field's response): 32 s on 16 vCPUs (Intel Xeon).", "pydefect, finite-size charge corrections, 17 runs: 2 to 6 s each on 4 vCPUs, summing to 44 s.", "Its runs, timed or not, include those on the perfect crystal, and the semilocal search for the defect's structures."]}}